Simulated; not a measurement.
{"formula": "NbAl3", "space_group": "I4/mmm", "property": "an error bar on a formation energy", "method": {"name": "BEEF-vdW's ensemble, starting from the crystal as relaxed in r²SCAN", "program": "VASP 6.6.1", "settings": {"compare": "elements"}, "run_in": "BEEF-vdW", "as_run": ["Energies in BEEF-vdW, by VASP. Each spread is one standard deviation over its ensemble of functionals, with the structures and densities held.", "The crystal was relaxed again in BEEF-vdW, without spin, as its ground state had no moments, and its volume grew by 1.4%."], "by_quantity": ["formation energy: BEEF-vdW, with its ensemble's spread"], "in_general": "The crystal, its elements and competing phases are relaxed in BEEF-vdW, which has an ensemble of variants (Wellendorff et al., 2012). All variants are GGAs with the same dispersion, so their spread misses shared errors. Of our 124 nonmagnetic compounds, 65% had a measured enthalpy within one spread. BEEF-vdW's formation enthalpies averaged 0.18 eV per atom too shallow for insulators, 0.12 for carbides, nitrides and borides, and about right for intermetallics. VASP gives the energies, their parts, forces and stresses, and ASE makes the ensemble's members from the parts. Our own scripts step the structures to their minima, take differences between phases, and work out the members' spread and shares."}, "notes": ["Energies in BEEF-vdW, by VASP. Each spread is one standard deviation over its ensemble of functionals, with the structures and densities held.", "It wasn't set against any competing phase."], "values": {"formation_energy_in_BEEF-vdW_in_eV_per_atom": -0.436, "spread_of_the_formation_energy_over_BEEF-vdW's_ensemble_in_eV_per_atom": 0.026}, "structure": {"cell": {"a": 3.834, "c": 8.578}, "sites": [["Nb", "2a", 0, 0, 0], ["Al", "2b", 0, 0, 0.5], ["Al", "4d", 0, 0.5, 0.25]], "relaxed_in": "r²SCAN", "starting_structure": "a calculated one from the Materials Project"}, "notes_on_the_results": {"notes": ["The crystal was relaxed again in BEEF-vdW, without spin, as its ground state had no moments, and its volume grew by 1.4%.", "Formation energy: −0.436 eV per atom, with a spread of 0.026, from bcc Nb (space group Im-3m) and fcc Al (space group Fm-3m)."], "on_the_method": {"uncertainty_of_the_calculation": {"formation energy": "0.03 eV per atom"}}}, "run_times": {"this_calculation": ["VASP, BEEF-vdW single point (4 atoms, 75 k-points, light settings): 8 s on 16 vCPUs (AMD EPYC).", "The learned potential PET-OMat, finite-difference Hessian to precondition DFT's relaxation, 2 runs (4 atoms): 11 to 12 s each on 4 vCPUs (AMD EPYC).", "VASP, BEEF-vdW relaxation, 2 runs (4 atoms, 3 steps): 38 s (400 k-points) and 89 s (2,025 k-points) on 16 vCPUs.", "VASP, BEEF-vdW single point with its error ensemble, 3 runs: from 16 s (1 atom, 19×19×19 k-mesh) to 37 s (4 atoms, 2,025 k-points) on 16 vCPUs (AMD EPYC), summing to 75 s.", "Together these used 58 vCPU-minutes."]}}